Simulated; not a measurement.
{"material": "monolayer SnS₂ on PdTe₂", "family": "contacts to monolayer semiconductors", "design": {"channel": "SnS2", "contact": "PdTe2", "face": null}, "system": "monolayer SnS₂ on PdTe₂", "channel": "SnS₂", "contact": "PdTe₂", "contact_structure": "1T", "contact_face": "(0001)", "method": "One unstrained sheet on a slab of the contact, relaxed in r²SCAN+rVV10 by our DFT code, with 0.1 eV of Gaussian smearing, from a structure that the learned potential PET-MAD had chosen and relaxed. The free sheet's HSE06 band edges, with spin–orbit shifts from r²SCAN in VASP, are placed by the electrostatic potential at the sheet's innermost atoms. The values are the cells' weighted mean.", "check_against_measurements": {"summary": "Against published spectra of 18 monolayers on clean conductors (such as those of Bruix et al.), hole barriers were 0.20 eV off (root mean square, and 0.64 at worst), and the change from one channel to another 0.13 eV off, while three monolayer transistors' electron barriers (Xing et al. and Liu et al.) were 0.16 to 0.63 eV under the calculated ones. The change from one contact to another is much less sure: in those spectra it was 0.23 eV off, no better than predicting no change (0.20), and in devices, mostly of thicker flakes that were calculated as one sheet, it was 0.34 eV off against 0.42, a gain that rests on one laboratory's series, with only 5 of 14 large calculated changes measured at half their size or more. One more measured contact gave no result, as its relaxation didn't settle. A later comparison, with one spectrum each of MoSSe, WSSe, PtTe₂, phosphorene, arsenene and PbI₂ (such as that of Sakano et al.), was worse: their hole barriers were 0.38 eV off (0.73 for phosphorene), and a change of channel 0.41 eV, against 0.73 for predicting none. Beyond those, only the dichalcogenides of Mo and W, PtSe₂, InSe and GaSe were compared. The other properties, the metallic compounds and most of the other contacts weren't.", "properties": {"electron barrier": {"bar": "missed, with an error of 0.23 eV in a change of contact in spectra, against 0.20 for predicting no change, though it met the bar in devices and, over all the spectra, for a change of channel", "least_change_taken_as_resolved": "0.45 eV"}, "hole barrier": {"bar": "missed, with an error of 0.23 eV in a change of contact in spectra, against 0.20 for predicting no change, though it met the bar in devices and, over all the spectra, for a change of channel", "least_change_taken_as_resolved": "0.45 eV"}}, "failed": {"a barrier's change between two contacts, against spectra": "an error in a change of 0.23 eV, against a bar of 0.40 and 0.20 for predicting no change, though it beat that against devices"}}, "limits": "This is an ideal, clean and static contact to an undoped sheet, unlike a metal that is evaporated straight onto one. The free sheet's edges are moved rigidly, which leaves out the contact's screening of the gap and the mixing of their states. Barriers read from transistors can be far lower. Only pure Fe, Co and Ni have spin, and no charge density wave is looked for, though a contact's free top layer can relax into one. The sheet can shift one thin slab's work function by up to about 0.3 eV.", "definitions": "The electron barrier is the sheet's conduction edge less the Fermi level, and the hole barrier the Fermi level less its valence edge. The spacing is between the two facing planes of atoms. The work of separation parts the two without letting either relax.", "free_sheet": {"structure": "1T", "lattice_A": [3.655, 3.655], "ionisation_energy_eV": 7.399, "electron_affinity_eV": 4.935}, "values": {"electron_barrier_eV": 0.269, "hole_barrier_eV": 2.194, "work_function_of_slab_underside_eV": 4.789, "vacuum_level_change_on_adding_sheet_eV": 0.421, "rigid_work_of_separation_J_per_m2": 0.253, "spacing_between_outer_planes_A": 3.359}, "cells": [{"contact_thickness": "2 layers", "contact_strains": [0.0012, 0.0012], "area_A2": 185.13, "weight": 1, "values": {"electron_barrier_eV": 0.269, "hole_barrier_eV": 2.194, "work_function_of_slab_underside_eV": 4.789, "vacuum_level_change_on_adding_sheet_eV": 0.421, "rigid_work_of_separation_J_per_m2": 0.253, "spacing_between_outer_planes_A": 3.359}, "largest_force_eV_per_A": 0.016, "structure_from_learned_potential": {"cell_A": [[14.621, 0.0, 0.0], [-7.31, 12.662, 0.0], [0.0, 0.0, 28.386]], "symbols": ["Sn", "S", "S", "Sn", "S", "S", "Sn", "S", "S", "Sn", "S", "S", "Sn", "S", "S", "Sn", "S", "S", "Sn", "S", "S", "Sn", "S", "S", "Sn", "S", "S", "Sn", "S", "S", "Sn", "S", "S", "Sn", "S", "S", "Sn", "S", "S", "Sn", "S", "S", "Sn", "S", "S", "Sn", "S", "S", "Te", "Te", "Te", "Te", "Te", "Te", "Te", "Te", "Te", "Te", "Te", "Te", "Te", "Pd", "Pd", "Pd", "Pd", "Pd", "Pd", "Pd", "Pd", "Pd", "Pd", "Pd", "Pd", "Pd", "Te", "Te", "Te", "Te", "Te", "Te", "Te", "Te", "Te", "Te", "Te", "Te", "Te", "Te", "Te", "Te", "Te", "Te", "Te", "Te", "Te", "Te", "Te", "Te", "Te", "Te", "Pd", "Pd", "Pd", "Pd", "Pd", "Pd", "Pd", "Pd", "Pd", "Pd", "Pd", "Pd", "Pd", "Te", "Te", "Te", "Te", "Te", "Te", "Te", "Te", "Te", "Te", "Te", "Te", "Te"], "positions_A": [[5.078, 8.22, 19.85], [5.063, 10.334, 21.28], [6.958, 9.253, 18.408], [3.249, 11.368, 19.769], [3.241, 13.459, 21.252], [5.099, 12.416, 18.31], [1.401, 14.524, 19.81], [1.394, 16.607, 21.337], [3.207, 15.605, 18.358], [-0.423, 17.705, 19.895], [-0.441, 19.814, 21.365], [1.408, 18.773, 18.457], [8.738, 8.2, 19.96], [8.744, 10.344, 21.346], [10.565, 9.205, 18.429], [6.918, 11.372, 19.838], [6.913, 13.486, 21.263], [8.772, 12.388, 18.338], [5.064, 14.52, 19.799], [5.09, 16.601, 21.304], [6.883, 15.568, 18.307], [3.23, 17.679, 19.917], [3.266, 19.789, 21.386], [5.025, 18.717, 18.397], [12.395, 8.174, 19.887], [12.418, 10.314, 21.303], [14.194, 9.208, 18.328], [10.581, 11.353, 19.854], [10.566, 13.491, 21.266], [12.392, 12.393, 18.32], [8.738, 14.525, 19.782], [8.733, 16.626, 21.252], [10.563, 15.593, 18.294], [6.896, 17.675, 19.815], [6.929, 19.78, 21.289], [8.712, 18.738, 18.305], [16.046, 8.193, 19.784], [16.047, 10.305, 21.239], [17.893, 9.256, 18.308], [14.222, 11.349, 19.783], [14.204, 13.464, 21.254], [16.031, 12.423, 18.29], [12.384, 14.528, 19.792], [12.348, 16.632, 21.284], [14.198, 15.63, 18.346], [10.553, 17.703, 19.792], [10.537, 19.805, 21.267], [12.406, 18.792, 18.364], [-0.033, -0.002, 15.08], [3.938, 0.971, 15.087], [1.141, 3.908, 15.108], [-1.662, 6.87, 15.061], [-4.519, 9.766, 15.046], [7.915, 1.925, 15.056], [5.082, 4.832, 15.079], [2.25, 7.804, 15.068], [-0.552, 10.747, 15.052], [11.837, 2.922, 15.067], [9.029, 5.83, 15.034], [6.154, 8.742, 15.047], [3.367, 11.675, 15.053], [1.683, 1.627, 13.743], [5.64, 2.582, 13.712], [2.823, 5.515, 13.73], [0.01, 8.465, 13.686], [-2.816, 11.377, 13.697], [9.587, 3.565, 13.686], [6.755, 6.474, 13.701], [3.929, 9.408, 13.677], [1.137, 12.338, 13.667], [-1.105, 4.564, 13.729], [-3.927, 7.485, 13.693], [7.851, 10.389, 13.7], [12.37, 0.649, 13.694], [-0.556, 2.291, 12.388], [3.38, 3.239, 12.396], [0.583, 6.18, 12.379], [-2.245, 9.109, 12.348], [-5.078, 12.023, 12.377], [7.325, 4.205, 12.359], [4.508, 7.128, 12.363], [1.695, 10.07, 12.324], [6.188, 0.322, 12.346], [11.272, 5.21, 12.364], [8.432, 8.117, 12.359], [5.613, 11.043, 12.345], [10.134, 1.301, 12.332], [0.0, 0.0, 9.721], [3.936, 0.974, 9.721], [1.125, 3.896, 9.721], [-1.687, 6.818, 9.721], [-4.499, 9.74, 9.721], [7.873, 1.948, 9.721], [5.061, 4.87, 9.721], [2.249, 7.792, 9.721], [-0.562, 10.714, 9.721], [11.809, 2.922, 9.721], [8.997, 5.844, 9.721], [6.186, 8.766, 9.721], [3.374, 11.688, 9.721], [1.687, 1.623, 8.375], [5.623, 2.597, 8.375], [2.812, 5.519, 8.375], [0.0, 8.441, 8.375], [-2.812, 11.363, 8.375], [9.56, 3.571, 8.375], [6.748, 6.493, 8.375], [3.936, 9.415, 8.375], [1.125, 12.337, 8.375], [-1.125, 4.545, 8.375], [-3.936, 7.467, 8.375], [7.873, 10.389, 8.375], [12.372, 0.649, 8.375], [-0.562, 2.273, 7.0], [3.374, 3.247, 7.0], [0.562, 6.169, 7.0], [-2.249, 9.091, 7.0], [-5.061, 12.013, 7.0], [7.31, 4.221, 7.0], [4.499, 7.143, 7.0], [1.687, 10.065, 7.0], [6.186, 0.325, 7.0], [11.247, 5.195, 7.0], [8.435, 8.117, 7.0], [5.623, 11.039, 7.0], [10.122, 1.299, 7.0]]}, "structure_after_dft": {"cell_A": [[14.621, 0.0, 0.0], [-7.31, 12.662, 0.0], [0.0, 0.0, 28.386]], "symbols": ["Sn", "S", "S", "Sn", "S", "S", "Sn", "S", "S", "Sn", "S", "S", "Sn", "S", "S", "Sn", "S", "S", "Sn", "S", "S", "Sn", "S", "S", "Sn", "S", "S", "Sn", "S", "S", "Sn", "S", "S", "Sn", "S", "S", "Sn", "S", "S", "Sn", "S", "S", "Sn", "S", "S", "Sn", "S", "S", "Te", "Te", "Te", "Te", "Te", "Te", "Te", "Te", "Te", "Te", "Te", "Te", "Te", "Pd", "Pd", "Pd", "Pd", "Pd", "Pd", "Pd", "Pd", "Pd", "Pd", "Pd", "Pd", "Pd", "Te", "Te", "Te", "Te", "Te", "Te", "Te", "Te", "Te", "Te", "Te", "Te", "Te", "Te", "Te", "Te", "Te", "Te", "Te", "Te", "Te", "Te", "Te", "Te", "Te", "Te", "Pd", "Pd", "Pd", "Pd", "Pd", "Pd", "Pd", "Pd", "Pd", "Pd", "Pd", "Pd", "Pd", "Te", "Te", "Te", "Te", "Te", "Te", "Te", "Te", "Te", "Te", "Te", "Te", "Te"], "positions_A": [[5.078, 8.209, 19.838], [5.06, 10.328, 21.269], [6.954, 9.247, 18.399], [3.248, 11.364, 19.755], [3.246, 13.456, 21.241], [5.098, 12.416, 18.302], [1.406, 14.524, 19.796], [1.402, 16.604, 21.326], [3.213, 15.609, 18.35], [-0.419, 17.7, 19.881], [-0.442, 19.808, 21.356], [1.411, 18.772, 18.447], [8.735, 8.198, 19.945], [8.737, 10.344, 21.337], [10.561, 9.21, 18.423], [6.913, 11.368, 19.824], [6.911, 13.483, 21.253], [8.763, 12.39, 18.334], [5.067, 14.522, 19.784], [5.095, 16.601, 21.293], [6.888, 15.574, 18.301], [3.235, 17.683, 19.901], [3.266, 19.791, 21.378], [5.031, 18.725, 18.391], [12.392, 8.18, 19.879], [12.416, 10.321, 21.297], [14.19, 9.211, 18.326], [10.572, 11.355, 19.844], [10.563, 13.494, 21.258], [12.383, 12.394, 18.316], [8.734, 14.524, 19.769], [8.733, 16.625, 21.244], [10.561, 15.59, 18.292], [6.898, 17.679, 19.802], [6.931, 19.783, 21.281], [8.717, 18.736, 18.301], [16.044, 8.19, 19.772], [16.047, 10.305, 21.229], [17.893, 9.248, 18.302], [14.218, 11.351, 19.773], [14.207, 13.465, 21.246], [16.03, 12.423, 18.286], [12.383, 14.526, 19.78], [12.35, 16.628, 21.276], [14.199, 15.625, 18.34], [10.554, 17.697, 19.781], [10.535, 19.8, 21.259], [12.407, 18.78, 18.358], [-0.028, -0.002, 14.996], [3.942, 0.973, 15.002], [1.134, 3.911, 15.015], [-1.668, 6.859, 14.973], [-4.512, 9.76, 14.961], [7.906, 1.93, 14.982], [5.077, 4.85, 14.989], [2.249, 7.812, 14.989], [-0.55, 10.742, 14.981], [11.829, 2.922, 14.982], [9.019, 5.836, 14.952], [6.159, 8.754, 14.966], [3.367, 11.683, 14.984], [1.685, 1.628, 13.65], [5.637, 2.589, 13.626], [2.819, 5.523, 13.638], [0.01, 8.463, 13.605], [-2.808, 11.376, 13.614], [9.578, 3.565, 13.603], [6.751, 6.485, 13.608], [3.929, 9.418, 13.599], [1.135, 12.34, 13.595], [-1.11, 4.559, 13.631], [-3.928, 7.481, 13.601], [7.858, 10.394, 13.611], [12.37, 0.649, 13.612], [-0.557, 2.282, 12.303], [3.379, 3.243, 12.314], [0.578, 6.181, 12.294], [-2.241, 9.108, 12.269], [-5.069, 12.024, 12.296], [7.321, 4.207, 12.279], [4.499, 7.138, 12.28], [1.692, 10.073, 12.251], [6.192, 0.325, 12.271], [11.264, 5.201, 12.279], [8.432, 8.12, 12.273], [5.613, 11.043, 12.266], [10.131, 1.296, 12.258], [0.0, 0.0, 9.81], [3.936, 0.974, 9.81], [1.125, 3.896, 9.81], [-1.687, 6.818, 9.81], [-4.499, 9.74, 9.81], [7.873, 1.948, 9.81], [5.061, 4.87, 9.81], [2.249, 7.792, 9.81], [-0.562, 10.714, 9.81], [11.809, 2.922, 9.81], [8.997, 5.844, 9.81], [6.186, 8.766, 9.81], [3.374, 11.688, 9.81], [1.687, 1.623, 8.473], [5.623, 2.597, 8.473], [2.812, 5.519, 8.473], [0.0, 8.441, 8.473], [-2.812, 11.363, 8.473], [9.56, 3.571, 8.473], [6.748, 6.493, 8.473], [3.936, 9.415, 8.473], [1.125, 12.337, 8.473], [-1.125, 4.545, 8.473], [-3.936, 7.467, 8.473], [7.873, 10.389, 8.473], [12.372, 0.649, 8.473], [-0.562, 2.273, 7.099], [3.374, 3.247, 7.099], [0.562, 6.169, 7.099], [-2.249, 9.091, 7.099], [-5.061, 12.013, 7.099], [7.31, 4.221, 7.099], [4.499, 7.143, 7.099], [1.687, 10.065, 7.099], [6.186, 0.325, 7.099], [11.247, 5.195, 7.099], [8.435, 8.117, 7.099], [5.623, 11.039, 7.099], [10.122, 1.299, 7.099]]}}], "notes_on_the_results": {"notes": ["in the slab's own method the sheet's conduction edge lies at +0.04 eV from the Fermi level, so with 0.1 eV of smearing electrons enter that band and hold the Fermi level there; the electron barrier uses HSE06's edge with its spin–orbit shift, which lies at +0.23 eV from that one"]}, "run_times": ["starting structure from the learned potential PET-MAD (126 atoms): 36 s on 16 vCPUs (AMD EPYC).", "r²SCAN+rVV10 relaxation in our DFT code (126 atoms): 310 s on 60 vCPUs (AMD EPYC).", "r²SCAN+rVV10 single point in our DFT code (126 atoms): 227 s on 60 vCPUs (AMD EPYC).", "r²SCAN+rVV10 single points on the whole and its two parts in our DFT code (126 atoms): 220 s on 60 vCPUs (AMD EPYC)."]}